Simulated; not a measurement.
{"formula": "MgNbPt6", "space_group": "P4/mmm", "property": "optical response and colour of a metal", "method": {"name": "r²SCAN", "program": "dft", "known_error": "In our tests on 21 metals, its reflectance near 633 nm missed the measured one by 4 percentage points in the median, but by 19 to 28 in copper, TiN and AuAl₂, and in an earlier test by 38 in VN."}, "notes": ["The spectrum is that of independent particles, without local fields or spin–orbit coupling. The free electrons' damping isn't calculated, but taken as 0.1 eV. The transitions between bands are smeared by 0.1 eV, and their lifetimes, which would smooth peaks and dips, are left out.", "A reflectance is a flat surface's at normal incidence, and the colour is that of its mirror reflection in daylight. They and ε are means over polarisations. The film is free-standing and has that mean ε, and the sunlight is AM1.5G. The sphere is far smaller than the wavelength, and a value for a range is a mean over photon energy. The dip is the lowest clear local minimum from 390 to 750 nm, and its place is only rough.", "The lowest plasmon is taken as the first energy at which ε₁ rises through zero with an ε₂ under 2, or under 5 if that zero is sharp."], "values": {"unscreened_plasma_energy_of_free_electrons_eV": 3.4, "least_unscreened_plasma_energy_over_polarisations_eV": 3.18, "polarisation_of_plasmon_and_onset": "none, as they are those of the mean ε", "lowest_plasmon_eV": null, "interband_onset_eV": null, "reflectance_percent": {"450 nm": 65, "550 nm": 60, "633 nm": 56, "650 nm": 57}, "permittivity_at_633_nm": {"ε1": 10, "ε2": 30}, "dip_in_reflectance": {"wavelength_nm": 620, "reflectance_percent": 56}, "interband_ε2": {"0.5 eV": 18, "0.75 eV": 29, "1 eV": 46, "1.25 eV": 51, "1.5 eV": 41, "2 eV": 30, "3 eV": 26, "5 eV": 7.0}, "colour_CIELAB": {"L*": 82, "a*": -3, "b*": -4, "C*": 5}, "sunlight_absorbed_by_an_opaque_piece_percent": 39, "daylight_through_a_10_nm_film_percent": 11, "width_of_hyperbolic_range_eV": 0.0, "absorption_of_a_small_sphere_in_water_um2_per_um3": {"400 to 700 nm": 7.7, "700 to 1350 nm": 2.9}, "mean_interband_ε2_from_800_to_2500_nm": 39}, "structure": {"cell": {"a": 3.961, "c": 7.853}, "sites": [["Mg", "1a", 0, 0, 0], ["Nb", "1b", 0, 0, 0.5], ["Pt", "1c", 0.5, 0.5, 0], ["Pt", "1d", 0.5, 0.5, 0.5], ["Pt", "4i", 0, 0.5, 0.2543]], "relaxed_in": "r²SCAN", "starting_structure": "a calculated one from the Alexandria database"}, "ground_state": {"method": "r²SCAN", "program": "dft", "energy_above_hull_meV_per_atom": 0, "magnetic_order": "none"}, "notes_on_the_results": {"notes": ["The free electrons' plasma energy is 3.40 eV (3.5 across c and 3.2 along c). The mean ε₁ first rises through zero at 0.45 eV, but with an ε₂ of 29 that is too damped to count as a plasmon. The mean ε has no plasmon up to 24 eV.", "Up to 8 eV, the mean ε₂ of the transitions between bands has local peaks of 51 at 1.2 eV and 42 at 2.4 eV. It is already over 1 at 0.3 eV, the lowest energy that is looked at, so no onset is given.", "At 633 nm, depending on the polarisation, it reflects 58% across c and 52% along c, a contrast of 7 points by the unrounded values.", "The absorption of a small sphere of it in water has no strong, clear peak between 0.5 and 5 eV, but rises to 73 μm² per μm³ by 5 eV. The sphere's plasmon needs ε₁ near −3.5 and a small ε₂."]}, "run_times": {"this_property": ["r²SCAN single point with independent-particle optics (8 atoms, 486 k-points, 73 empty bands, k·p interpolation between the k-points): 20 min on 4 vCPUs (AMD EPYC)."]}}